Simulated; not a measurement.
{"formula": "CuAg2", "space_group": "P4/nmm", "property": "electric field gradients and quadrupole couplings", "method": {"name": "r²SCAN", "program": "dft", "known_error": "In our tests on 74 crystals, 83 quadrupole couplings of various elements lay typically 10% from the measured ones, and within 25% four times in five, though small ones can be far off."}, "caution": "Some of these results are doubtful; see the notes after them.", "structure": {"origin_choice": 2, "cell": {"a": 2.857, "c": 11.283}, "sites": [["Cu", "2c", 0.25, 0.25, 0.0624], ["Ag", "2c", 0.25, 0.25, 0.407], ["Ag", "2c", 0.25, 0.25, 0.7795]], "relaxed_in": "r²SCAN", "starting_structure": "a calculated one from the Open Quantum Materials Database"}, "values": {"sites": null}, "ground_state": {"method": "r²SCAN", "program": "dft", "energy_above_hull_meV_per_atom": 53, "magnetic_order": "none"}, "notes_on_the_results": {"notes": ["The gradients are for atoms at rest. Vzz is the tensor's principal value of largest size, in 10²¹ V/m², and η its asymmetry. C_Q is the size of eQVzz/h, for ⁶³Cu, which has spin 3/2 and Q = −220 mb (Stone, IAEA, INDC(NDS)-0833, 2021). A site's number counts its element's sites in the structure's order. None is given as a value, since a gradient at Cu didn't settle.", "The gradient at Cu didn't settle, since its Vzz of about +0.17 changes by 0.13 on a coarser mesh of k-points.", "Vzz at other sites: Ag1 −0.10, Ag2 −0.46. Vzz at Ag is unsure, since it changes much with the k-points.", "At another element's site that isn't called unsure, a coarser mesh of k-points may change the gradient by up to a quarter, or by 0.04 × 10²¹ V/m² where it is small.", "The remaining notes are on the crystal's structure and ground state.", "Another structure of this formula, one from OQMD in space group I4/mmm, lies 11 meV per atom below the crystal."]}, "run_times": {"this_property": ["r²SCAN single point with electric field gradients (6 atoms, 4,000 k-points): 11 s on 16 vCPUs (AMD EPYC).", "r²SCAN single point with electric field gradients (6 atoms, 1,936 k-points): 25 s on 4 vCPUs (AMD EPYC).", "Together these used 4.6 vCPU-minutes."]}}